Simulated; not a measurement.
{"subject": "A step of wet etching: the Ga–O bond of Ga(OH)₂(H₂O)–OSi(OH)₃, attacked in water by HF with H₃O⁺, with 3 further water molecules", "context": "The cluster is a free molecule that stands for one site of a silicate of Ga, with no lattice to hold it. A metal starts with at most four neighbours here, fewer than it has in many solids, and so may react far more easily than its film. Its levels include its uptake of water, which is taken to be fast, so they aren't like for like with a nonmetal's. It can take up only the case's own few waters, which it shares with any second metal, so it may still have too few. The etchant is met in acidified HF. Clusters and etchants are crossed systematically, so this needn't be a workable etch, and one step's rate isn't a film's etch rate.", "cluster_smiles": "O[Si](O)(O)[O:2][Ga:1]([OH])([OH])<-[OH2]", "etchant_smiles": "[FH:3].[OH3+]", "numbered_atoms": "1 is the centre, 2 leaves it, and 3 or an atom like it attacks. Protons on N, O, S and halogens are free to move, so the names are of the starting forms.", "total_charge": 1, "method": {"search": "A learned potential (OrbMol-v2), with a correction for the solvent that we fitted to DFT, searched at random for the complexes, intermediates and saddles, with protons passing directly or by way of the other molecules. It kept only paths on which the named etchant breaks the named bond, though a water may bind the centre too, and which leave the cluster's other bonds whole. So an attack by another of the molecules, on another bond or on a capping group may be faster. It also left out structures with a further bridge to a metal, which can be much lower. Most of that search ran on a quicker network that we taught to copy the potential, which then refined the lowest. A second search tried more of the waters on each metal, and other ways of sharing them and their protons, at the minima and saddles of the likelier paths, and a third did so again at those that then seemed to decide the barrier. DFT converged those that seemed clearly lower, and ωB97M-V chose among them. B3LYP-D4 binds each of a metal's ligands about 10 kJ/mol more weakly than ωB97M-V. That, and its liking for H₃O⁺, were then allowed for in choosing those forms, the paths and the side wells. All structures are closed shells, so no path by way of radicals, or of the solid's own electrons and holes, was searched.", "structures_and_vibrations": "B3LYP-D4 in PySCF, in a C-PCM continuum of water with SMD's radii (but at least 2 Å for metals), then converged the lowest candidates, followed each saddle downhill to both its ends by relaxations in short steps, and gave the vibrations, by differences of its forces. Its basis is def2-SVP on H to F, and def2-TZVP on heavier atoms without the main groups' f functions, with diffuse functions on N, chalcogens and halogens. Every structure, vibration and energy here is from DFT or beyond. ", "energies": "Final energies are single points by PySCF, in the def2-TZVPD basis with density fitting, in SMD's continuum of water at 25 °C, with SMD18's radii for Br and I and at least 2 Å for each metal. Elements past Kr have def2's scalar-relativistic core potentials, and there is no other relativity, no spin–orbit coupling and no counterpoise correction. The second continuum is C-PCM, with 1.2 times the van der Waals radii (1.32 Å for H, and at least 2.4 Å for metals) and no surface tensions. The values in a vacuum are on the same structures. There most ions with two or more negative charges don't bind their last electrons, which only the basis holds in. CCSD(T) is a composite estimate of its basis limit in a vacuum, with ωB97M-V's solvation energy added: Hartree–Fock in quadruple zeta, MP2's correlation extrapolated from triple and quadruple zeta (both by PySCF), and Psi4's DLPNO-CCSD(T) less its local MP2 in triple zeta, with its normal cut-offs, but for a tight one on pairs and looser ones on triples. The bases are jun-cc-pV(n+d)Z for H, B to F and Al to Cl, cc-pwCVnZ for the d block, and aug-cc-pwCVnZ less its highest diffuse shell for the heavier p block, with core potentials from Cu on. The d block's outer cores and the heavier p block's d shells are correlated, and other cores are frozen. On 14 small reactions of ours, the local approximation was 0.014 eV (0.6% of their mean size) from canonical CCSD(T) on average, and at most 0.04 eV (3%), and bound every complex a little too weakly.", "charges_and_bond_orders": "Charges, Wiberg's bond orders (both in intrinsic atomic orbitals) and frontier levels are ωB97M-V's in SMD. Atoms are numbered by their lines in that point's own structure, and angles are in degrees.", "free_energies": "A free energy adds to each method's energy the zero-point and thermal terms of a rigid rotor and harmonic oscillator, with Grimme's free-rotor entropy for soft modes, at 1 mol/L. Each state is the lowest arrangement that was found for it, with no symmetry number or entropy of conformers, so values are for one bond. Changes of conformer and of hydrogen bonds, the moves of protons away from an intermediate's centre or within the reactants' and products' complexes, and a metal's uptake of water are all taken to be fast.", "barriers_and_rates": "The barrier is the largest rise in free energy along the path, from the separate reactants, their complex, or any intermediate that is reached before that rise's top. B3LYP-D4, with estimated thermal terms, judges which minima off the path are so reached. But where such a minimum seemed deep enough to raise the barrier, and its way in lay within about 30 kJ/mol of that top, ωB97M-V at 25 °C settles it for all methods. Every method's barrier is along the path that is lowest by ωB97M-V, which needn't be its own lowest. Rates are Eyring's, with no tunnelling or recrossing. The continuum is that of pure water at 25 °C at every temperature, which is a rough stand-in for a hot or concentrated bath, and its own entropy is counted in the energy. Bringing molecules together costs a gas's entropy here, so a barrier from the separate reactants probably grows too fast with temperature, by roughly 15 kJ/mol in 100 K, and these rates give no reliable activation energy."}, "known_errors": "These calculations missed their check against measurements, in every method. On 31 measured rates of molecules in water, ωB97M-V's barriers are 13 kJ/mol (17%) off on average, which is over a hundredfold in rate. It orders 49 of 53 clearly different pairs of molecules' rates rightly, but its differences are about as far off as the measured ones are large. Against 19 etch rates of Si, Ge and their compounds, each taken as one site's barrier, it's 27 kJ/mol (30%) off, and orders only 16 of 21 clear pairs rightly, so it doesn't predict selectivities. Its 22 activation energies are 30 kJ/mol (51%) too low on average. No molecule tested an oxidation, fluoride's attack on Si, or any bond of Si or Ge but Si–O, and nothing tested HfO₂, ZrO₂, a low-k film or any III–V compound but AlN. For metals, ωB97M-V's barriers are 15 kJ/mol (29%) too low on average for eight exchanges on dissolved Al and Ga. Against nine etch rates of metals' oxides they are 44 (54%) too low, and order only 8 of 14 clear pairs rightly. In our own tests, three new searches in place of the one, with an earlier and less thorough way of following them up, moved 102 barriers by 4 kJ/mol (6%) on average, 13 of them by over 10, and by at most 26. Converging and vibrating the structures again in a triple-zeta basis on every atom moved 21 smaller cases' barriers by 1.2 kJ/mol (1.4%) on average, and by at most 4. The forces leave out the grid's response. Adding it, on a finer grid, moved 34 structures' free energies by 0.3 kJ/mol on average (0.4% of a typical barrier), and by at most 3.", "separate_reactants": {"about": "The zero of every level is the cluster alone at 1 mol/L, and the etchant together with its waters at 1 mol/L, each in the continuum. That leaves out the coming together of HF and H₃O⁺ from a dilute bath, whose free energy is +21 kJ/mol by ωB97M-V at 1 mol/L, from three waters round each. Its metal has taken up no more water there, so the other levels include any that it then binds.", "cluster": {"centre": "Ga6", "centre's_charge": 1.41, "centre's_neighbours": [{"atoms": "Ga6–O5", "group": "O(Si), which leaves", "length_ang": 1.839, "bond_order": 0.61, "charge": -1.03, "hydrogen_bonds_accepted": 0}, {"atoms": "Ga6–O7", "group": "OH", "length_ang": 1.827, "bond_order": 0.72, "charge": -0.93, "hydrogen_bonds_accepted": 0, "angle_from_the_leaving_atom": 117}, {"atoms": "Ga6–O8", "group": "OH", "length_ang": 1.824, "bond_order": 0.72, "charge": -0.93, "hydrogen_bonds_accepted": 0, "angle_from_the_leaving_atom": 110}, {"atoms": "Ga6–O9", "group": "OH₂", "length_ang": 2.008, "bond_order": 0.38, "charge": -0.69, "hydrogen_bonds_accepted": 0, "angle_from_the_leaving_atom": 99}], "highest_filled_eV": -11.0, "lowest_empty_eV": 0.36}, "etchant_with_its_waters": {"molecules": "HF + H₃O⁺ + 3 H₂O", "highest_filled_eV": -12.274, "imaginary_modes_counted_as_real_per_cm": ["30i"]}}, "mechanism": "binding first: the metal takes a new group, beside its waters or in place of one, and the bond breaks afterwards", "lowest_path_found": [{"point": "the reactants' complex", "molecules": "GaSiH₁₃O₉²⁺ + F⁻ + 2 H₂O", "free_energy_at_25_C_kJ_per_mol": {"ωB97M-V": -50.5, "PBE0-D3(BJ)": -36.1, "r²SCAN-D4": -50.8, "LC-ωPBE-D3(BJ)": -39.2, "ωB97M-V in C-PCM": -52.0}, "energy_without_thermal_terms_by_ωB97M-V_kJ_per_mol": -141.0, "centre": "Ga6", "centre's_charge": 1.34, "centre's_neighbours": [{"atoms": "Ga6–O5", "group": "O(Si), which leaves", "length_ang": 1.869, "bond_order": 0.59, "charge": -1.03, "hydrogen_bonds_accepted": 0}, {"atoms": "Ga6–O8", "group": "OH₂", "length_ang": 2.042, "bond_order": 0.37, "charge": -0.68, "hydrogen_bonds_accepted": 0, "angle_from_the_leaving_atom": 91}, {"atoms": "Ga6–O9", "group": "OH₂", "length_ang": 2.043, "bond_order": 0.38, "charge": -0.68, "hydrogen_bonds_accepted": 0, "angle_from_the_leaving_atom": 176}, {"atoms": "Ga6–O11", "group": "OH₂", "length_ang": 2.007, "bond_order": 0.4, "charge": -0.7, "hydrogen_bonds_accepted": 0, "angle_from_the_leaving_atom": 92}, {"atoms": "Ga6–O12", "group": "OH₂", "length_ang": 2.054, "bond_order": 0.36, "charge": -0.69, "hydrogen_bonds_accepted": 0, "angle_from_the_leaving_atom": 92}, {"atoms": "Ga6–O14", "group": "OH₂", "length_ang": 2.014, "bond_order": 0.4, "charge": -0.71, "hydrogen_bonds_accepted": 0, "angle_from_the_leaving_atom": 98}]}, {"point": "saddle 1", "what": "Between the two ends of its descents, Ga6–F10 forms and H22 moves from F10 to O11.", "unstable_mode_per_cm": "52i", "that_mode_mostly_changes": ["Ga6–F10"], "free_energy_at_25_C_kJ_per_mol": {"ωB97M-V": -9.6, "PBE0-D3(BJ)": -7.3, "r²SCAN-D4": -8.2, "LC-ωPBE-D3(BJ)": -2.4, "ωB97M-V in C-PCM": -11.5}, "energy_without_thermal_terms_by_ωB97M-V_kJ_per_mol": -91.5, "centre": "Ga6", "centre's_charge": 1.41, "centre's_neighbours": [{"atoms": "Ga6–O5", "group": "O(Si), which leaves", "length_ang": 1.816, "bond_order": 0.65, "charge": -1.01, "hydrogen_bonds_accepted": 0}, {"atoms": "Ga6–O7", "group": "OH₂", "length_ang": 1.954, "bond_order": 0.44, "charge": -0.69, "hydrogen_bonds_accepted": 0, "angle_from_the_leaving_atom": 100}, {"atoms": "Ga6–O8", "group": "OH", "length_ang": 1.808, "bond_order": 0.77, "charge": -0.91, "hydrogen_bonds_accepted": 0, "angle_from_the_leaving_atom": 123}, {"atoms": "Ga6–O9", "group": "OH₂", "length_ang": 1.914, "bond_order": 0.48, "charge": -0.72, "hydrogen_bonds_accepted": 0, "angle_from_the_leaving_atom": 112}, {"atoms": "Ga6–F10", "group": "FH", "length_ang": 2.942, "bond_order": 0.07, "charge": -0.54, "hydrogen_bonds_accepted": 0, "angle_from_the_leaving_atom": 78}], "other_changing_bonds": [{"atoms": "F10–H22", "length_ang": 0.993, "bond_order": 0.59}, {"atoms": "O11–H22", "length_ang": 1.478, "bond_order": 0.22}]}, {"point": "intermediate 1", "what": "an intermediate with the bond whole, and a new group other than water on the metal", "molecules": "GaSiH₁₁O₈F⁺ + 3 H₂O", "free_energy_at_25_C_kJ_per_mol": {"ωB97M-V": -75.8, "PBE0-D3(BJ)": -58.0, "r²SCAN-D4": -71.7, "LC-ωPBE-D3(BJ)": -60.8, "ωB97M-V in C-PCM": -98.1}, "energy_without_thermal_terms_by_ωB97M-V_kJ_per_mol": -160.1, "centre": "Ga6", "centre's_charge": 1.36, "centre's_neighbours": [{"atoms": "Ga6–O5", "group": "O(Si), which leaves", "length_ang": 1.875, "bond_order": 0.55, "charge": -1.03, "hydrogen_bonds_accepted": 0}, {"atoms": "Ga6–O7", "group": "OH₂", "length_ang": 2.06, "bond_order": 0.36, "charge": -0.69, "hydrogen_bonds_accepted": 0, "angle_from_the_leaving_atom": 91}, {"atoms": "Ga6–O8", "group": "OH₂", "length_ang": 2.087, "bond_order": 0.34, "charge": -0.69, "hydrogen_bonds_accepted": 0, "angle_from_the_leaving_atom": 92}, {"atoms": "Ga6–O9", "group": "OH₂", "length_ang": 2.04, "bond_order": 0.37, "charge": -0.7, "hydrogen_bonds_accepted": 0, "angle_from_the_leaving_atom": 91}, {"atoms": "Ga6–F10", "group": "F", "length_ang": 1.856, "bond_order": 0.52, "charge": -0.66, "hydrogen_bonds_accepted": 0, "angle_from_the_leaving_atom": 179}, {"atoms": "Ga6–O12", "group": "OH₂", "length_ang": 2.03, "bond_order": 0.38, "charge": -0.7, "hydrogen_bonds_accepted": 0, "angle_from_the_leaving_atom": 90}]}, {"point": "saddle 2", "what": "Between the two ends of its descents, H24 moves from O11 to O5.", "unstable_mode_per_cm": "585i", "that_mode_mostly_changes": ["O5–H24", "O11–H24"], "free_energy_at_25_C_kJ_per_mol": {"ωB97M-V": -43.0, "PBE0-D3(BJ)": -29.4, "r²SCAN-D4": -48.7, "LC-ωPBE-D3(BJ)": -29.7, "ωB97M-V in C-PCM": -52.0}, "energy_without_thermal_terms_by_ωB97M-V_kJ_per_mol": -116.1, "centre": "Ga6", "centre's_charge": 1.34, "centre's_neighbours": [{"atoms": "Ga6–O5", "group": "O(Si), which leaves", "length_ang": 1.995, "bond_order": 0.42, "charge": -0.93, "hydrogen_bonds_accepted": 1}, {"atoms": "Ga6–O7", "group": "OH", "length_ang": 1.888, "bond_order": 0.58, "charge": -0.89, "hydrogen_bonds_accepted": 1, "angle_from_the_leaving_atom": 97}, {"atoms": "Ga6–O8", "group": "OH₂", "length_ang": 2.086, "bond_order": 0.33, "charge": -0.67, "hydrogen_bonds_accepted": 0, "angle_from_the_leaving_atom": 90}, {"atoms": "Ga6–O9", "group": "OH₂", "length_ang": 2.037, "bond_order": 0.38, "charge": -0.69, "hydrogen_bonds_accepted": 0, "angle_from_the_leaving_atom": 92}, {"atoms": "Ga6–F10", "group": "F", "length_ang": 1.878, "bond_order": 0.48, "charge": -0.62, "hydrogen_bonds_accepted": 1, "angle_from_the_leaving_atom": 92}, {"atoms": "Ga6–O13", "group": "OH₂", "length_ang": 2.115, "bond_order": 0.32, "charge": -0.68, "hydrogen_bonds_accepted": 0, "angle_from_the_leaving_atom": 174}], "other_changing_bonds": [{"atoms": "O5–H24", "length_ang": 1.23, "bond_order": 0.39}, {"atoms": "O11–H24", "length_ang": 1.193, "bond_order": 0.44}]}, {"point": "intermediate 2", "what": "an intermediate with the bond whole, and a new group other than water on the metal", "molecules": "GaSiH₁₁O₈F⁺ + 3 H₂O", "free_energy_at_25_C_kJ_per_mol": {"ωB97M-V": -51.4, "PBE0-D3(BJ)": -35.9, "r²SCAN-D4": -51.8, "LC-ωPBE-D3(BJ)": -37.4, "ωB97M-V in C-PCM": -63.4}, "energy_without_thermal_terms_by_ωB97M-V_kJ_per_mol": -131.4, "centre": "Ga6", "centre's_charge": 1.35, "centre's_neighbours": [{"atoms": "Ga6–O5", "group": "OH(Si), which leaves", "length_ang": 2.076, "bond_order": 0.34, "charge": -0.84, "hydrogen_bonds_accepted": 0}, {"atoms": "Ga6–O7", "group": "OH", "length_ang": 1.884, "bond_order": 0.58, "charge": -0.88, "hydrogen_bonds_accepted": 1, "angle_from_the_leaving_atom": 92}, {"atoms": "Ga6–O8", "group": "OH₂", "length_ang": 2.031, "bond_order": 0.38, "charge": -0.7, "hydrogen_bonds_accepted": 0, "angle_from_the_leaving_atom": 92}, {"atoms": "Ga6–O9", "group": "OH₂", "length_ang": 2.08, "bond_order": 0.34, "charge": -0.67, "hydrogen_bonds_accepted": 0, "angle_from_the_leaving_atom": 176}, {"atoms": "Ga6–F10", "group": "F", "length_ang": 1.877, "bond_order": 0.49, "charge": -0.63, "hydrogen_bonds_accepted": 1, "angle_from_the_leaving_atom": 90}, {"atoms": "Ga6–O11", "group": "OH₂", "length_ang": 2.043, "bond_order": 0.37, "charge": -0.69, "hydrogen_bonds_accepted": 0, "angle_from_the_leaving_atom": 89}]}, {"point": "saddle 3", "what": "Between the two ends of its descents, Ga6–O5 breaks.", "unstable_mode_per_cm": "64i", "that_mode_mostly_changes": ["O5–Ga6"], "free_energy_at_25_C_kJ_per_mol": {"ωB97M-V": -30.0, "PBE0-D3(BJ)": -15.8, "r²SCAN-D4": -26.5, "LC-ωPBE-D3(BJ)": -15.6, "ωB97M-V in C-PCM": -36.3}, "energy_without_thermal_terms_by_ωB97M-V_kJ_per_mol": -115.9, "centre": "Ga6", "centre's_charge": 1.38, "centre's_neighbours": [{"atoms": "Ga6–O5", "group": "OH(Si), which leaves", "length_ang": 2.791, "bond_order": 0.1, "charge": -0.89, "hydrogen_bonds_accepted": 0}, {"atoms": "Ga6–O7", "group": "OH", "length_ang": 1.861, "bond_order": 0.63, "charge": -0.87, "hydrogen_bonds_accepted": 1, "angle_from_the_leaving_atom": 81}, {"atoms": "Ga6–O8", "group": "OH₂", "length_ang": 2.036, "bond_order": 0.38, "charge": -0.68, "hydrogen_bonds_accepted": 0, "angle_from_the_leaving_atom": 78}, {"atoms": "Ga6–O9", "group": "OH₂", "length_ang": 1.984, "bond_order": 0.43, "charge": -0.69, "hydrogen_bonds_accepted": 0, "angle_from_the_leaving_atom": 73}, {"atoms": "Ga6–F10", "group": "F", "length_ang": 1.832, "bond_order": 0.55, "charge": -0.65, "hydrogen_bonds_accepted": 0, "angle_from_the_leaving_atom": 168}, {"atoms": "Ga6–O13", "group": "OH₂", "length_ang": 2.033, "bond_order": 0.38, "charge": -0.69, "hydrogen_bonds_accepted": 0, "angle_from_the_leaving_atom": 92}]}, {"point": "the products' complex", "molecules": "GaH₉O₅F⁺ + SiH₄O₄ + 2 H₂O", "free_energy_at_25_C_kJ_per_mol": {"ωB97M-V": -44.9, "PBE0-D3(BJ)": -30.0, "r²SCAN-D4": -45.3, "LC-ωPBE-D3(BJ)": -30.1, "ωB97M-V in C-PCM": -51.8}, "energy_without_thermal_terms_by_ωB97M-V_kJ_per_mol": -135.0, "centre": "Ga6", "centre's_charge": 1.36, "centre's_neighbours": [{"atoms": "Ga6–O5", "group": "OH(Si), which leaves", "length_ang": 4.059, "bond_order": 0, "charge": -0.88, "hydrogen_bonds_accepted": 1}, {"atoms": "Ga6–O7", "group": "OH", "length_ang": 1.909, "bond_order": 0.54, "charge": -0.83, "hydrogen_bonds_accepted": 2}, {"atoms": "Ga6–O8", "group": "OH₂", "length_ang": 2.037, "bond_order": 0.38, "charge": -0.7, "hydrogen_bonds_accepted": 0}, {"atoms": "Ga6–O9", "group": "OH₂", "length_ang": 2.086, "bond_order": 0.34, "charge": -0.67, "hydrogen_bonds_accepted": 0}, {"atoms": "Ga6–F10", "group": "F", "length_ang": 1.858, "bond_order": 0.52, "charge": -0.66, "hydrogen_bonds_accepted": 0}, {"atoms": "Ga6–O11", "group": "OH₂", "length_ang": 2.06, "bond_order": 0.36, "charge": -0.69, "hydrogen_bonds_accepted": 0}, {"atoms": "Ga6–O13", "group": "OH₂", "length_ang": 2.041, "bond_order": 0.37, "charge": -0.69, "hydrogen_bonds_accepted": 0}]}], "barrier": {"at_25_C_kJ_per_mol": {"ωB97M-V": 45.9, "PBE0-D3(BJ)": 42.1, "r²SCAN-D4": 45.2, "LC-ωPBE-D3(BJ)": 45.2, "ωB97M-V in C-PCM": 61.8}, "range_over_the_methods_kJ_per_mol": 19.7, "that_range_as_percent_of_ωB97M-V's_barrier": 43, "by_ωB97M-V_it_runs": "from intermediate 1 to saddle 3", "its_parts_by_ωB97M-V_kJ_per_mol": {"energy_in_a_vacuum": 126.0, "the_continuum": -81.7, "zero_point_energy": 0.3, "thermal_enthalpy": -3.0, "minus_T_times_entropy": 4.3}, "the_same_rise_by_the_structures'_B3LYP-D4_kJ_per_mol": 41.7}, "rates": [{"celsius": 25, "barrier_by_ωB97M-V_kJ_per_mol": 45.9, "log10_of_the_rate_per_second_with_1_mol_per_L_of_etchant_with_its_parts_together": {"ωB97M-V": 4.8, "PBE0-D3(BJ)": 5.4, "r²SCAN-D4": 4.9, "LC-ωPBE-D3(BJ)": 4.9, "ωB97M-V in C-PCM": 2.0}}, {"celsius": 80, "barrier_by_ωB97M-V_kJ_per_mol": 46.6, "log10_of_the_rate_per_second_with_1_mol_per_L_of_etchant_with_its_parts_together": {"ωB97M-V": 6.0, "PBE0-D3(BJ)": 6.5, "r²SCAN-D4": 6.1, "LC-ωPBE-D3(BJ)": 6.1, "ωB97M-V in C-PCM": 3.6}}], "net_reaction": {"about": "That bond's reaction with the neutral reagent, between separate molecules in the continuum with no explicit water, each at 1 mol/L but for water, which is pure. Against eight measured equilibria, ωB97M-V's net reactions are 28 kJ/mol (109%) too favourable for the four in which HF replaces a borate's OH, and 6 (47%) off on average for the rest. Against the NBS tables (Wagman et al., J. Phys. Chem. Ref. Data 11, Suppl. 2, 1982), ωB97M-V in SMD hydrates a lone HF 14 kJ/mol (43%) too weakly, and a water 4 kJ/mol (16%) too strongly, which by itself makes the side with HF too high.", "smiles": "F + O[Si](O)(O)[O][Ga]([OH])([OH])<-[OH2] >> O[Si](O)(O)O + [OH][Ga]([OH])(<-[OH2])[F]", "free_energy_at_25_C_kJ_per_mol": {"ωB97M-V": -30.7, "PBE0-D3(BJ)": -27.7, "r²SCAN-D4": -30.7, "LC-ωPBE-D3(BJ)": -29.7, "CCSD(T)": -27.5, "ωB97M-V in C-PCM": -22.4}, "energy_without_thermal_terms_by_ωB97M-V_kJ_per_mol": -13.9}, "other_saddles_or_held_points": {"about": "These are the structures' own B3LYP-D4 energies, with no thermal terms, above the reactants' complex. None is on the paths above.", "list": [{"between": ["the reactants' complex", "intermediate 2"], "is_a_saddle": true, "energy_kJ_per_mol": 58.4, "changing_bonds_ang": ["Ga–F 2.76", "F–H 1.02", "O–H 1.40"]}]}, "starts_in_the_search": 11253, "series": ["M(OH)₂(H₂O)–OSi(OH)₃, in which what changes is the element M", "Ga(OH)₂(H₂O)–OSi(OH)₃ with each etchant"], "structures_ang": {"the separate cluster": ["O 2.175 2.097 0.348", "Si 1.292 0.785 0.771", "O 1.664 0.654 2.360", "O 1.770 -0.565 -0.073", "O -0.274 0.920 0.463", "Ga -1.566 0.011 -0.479", "O -2.852 -0.854 0.489", "O -2.176 1.030 -1.864", "O -0.407 -1.412 -1.295", "H 2.099 2.431 -0.558", "H 1.258 -0.062 2.871", "H 2.695 -0.855 -0.067", "H -2.488 -1.242 1.300", "H -3.017 0.698 -2.213", "H 0.519 -1.312 -0.933", "H -0.692 -2.325 -1.120"], "the reactants' complex": ["O -0.020 0.379 -3.181", "Si 0.967 1.306 -2.207", "O 0.427 2.840 -2.098", "O 2.441 1.474 -2.915", "O 1.008 0.516 -0.815", "Ga -0.186 -0.531 0.170", "O 0.290 -3.441 2.444", "O 1.221 -1.997 0.377", "O -1.421 -1.800 1.189", "F -1.241 3.086 -0.146", "O 0.386 0.301 1.904", "O -0.845 -1.511 -1.510", "O 0.469 2.881 1.795", "O -1.782 0.693 0.089", "H -0.288 0.697 -4.056", "H -0.241 3.007 -1.373", "H 2.908 0.667 -3.177", "H 0.210 -4.406 2.383", "H 1.096 -2.593 1.161", "H -0.959 -2.454 1.778", "H -2.093 -1.351 1.729", "H 2.125 -1.643 0.424", "H 0.573 -3.255 3.354", "H -0.161 0.069 2.672", "H 0.448 1.320 1.881", "H -0.694 -0.923 -2.299", "H -1.786 -1.751 -1.506", "H -0.163 3.060 1.044", "H 1.333 3.199 1.492", "H -1.586 1.704 -0.013", "H -2.435 0.458 -0.590"], "saddle 1": ["O -2.446 1.332 -1.239", "Si -0.904 0.893 -1.645", "O -0.772 -0.748 -1.712", "O -0.520 1.343 -3.168", "O 0.042 1.548 -0.529", "Ga 0.820 1.176 1.069", "O -0.585 1.770 2.289", "O 2.310 2.016 1.655", "O 0.764 -0.691 1.489", "F 2.974 0.533 -0.829", "O 1.879 -1.407 -1.894", "O 2.446 -2.444 0.620", "O -1.592 -1.612 0.788", "O -2.823 0.770 1.431", "H -3.170 1.078 -1.833", "H -1.102 -1.223 -0.913", "H -0.451 2.286 -3.379", "H -1.504 1.414 2.037", "H 3.051 1.843 1.053", "H 1.490 -1.328 1.163", "H -0.122 -1.125 1.286", "H 2.549 -0.229 -1.303", "H 0.899 -1.260 -1.912", "H 2.149 -1.623 -2.800", "H -0.444 1.583 3.233", "H 3.375 -2.270 0.839", "H 2.373 -2.286 -0.347", "H -1.927 -2.475 1.074", "H -2.214 -0.930 1.133", "H -3.665 1.001 1.853", "H -2.882 1.066 0.491"], "intermediate 1": ["O -1.083 -1.173 -2.669", "Si -0.284 0.007 -1.836", "O -0.943 1.482 -2.164", "O 1.284 -0.103 -2.341", "O -0.304 -0.178 -0.264", "Ga 0.826 -0.489 1.199", "O 1.349 1.502 1.253", "O 2.468 -0.839 -0.040", "O 0.414 -2.486 1.150", "F 1.942 -0.776 2.655", "O -0.517 3.029 0.086", "O -0.734 -0.212 2.469", "O -0.360 -3.490 -1.178", "O -2.167 1.921 1.979", "H -2.047 -1.116 -2.753", "H -1.024 1.793 -3.078", "H 1.507 -0.260 -3.270", "H 1.546 1.844 2.139", "H 3.263 -0.341 0.212", "H 1.141 -3.046 1.467", "H 0.120 -2.864 0.266", "H 2.264 -0.589 -0.976", "H -0.703 2.646 -0.802", "H -0.382 3.980 -0.044", "H 0.684 2.125 0.841", "H -0.459 -0.161 3.398", "H -1.304 0.604 2.287", "H -0.707 -2.787 -1.769", "H -1.089 -4.121 -1.076", "H -3.029 1.705 1.591", "H -1.670 2.395 1.269"], "saddle 2": ["O 0.490 0.101 2.982", "Si -0.543 -0.900 2.167", "O -2.103 -0.469 2.283", "O -0.464 -2.414 2.783", "O -0.034 -0.784 0.613", "Ga -0.986 0.116 -0.891", "O -2.263 1.026 0.160", "O -2.353 -1.458 -0.984", "O 0.357 1.646 -0.910", "F -0.013 -0.846 -2.178", "O 2.367 -0.753 0.304", "O 2.613 -0.910 -2.293", "O -1.831 1.013 -2.610", "O 1.880 1.750 1.273", "H 0.436 0.165 3.948", "H -2.343 0.185 1.554", "H 0.403 -2.798 2.983", "H -2.002 1.945 0.317", "H -3.287 -1.193 -0.930", "H 0.922 1.731 -0.086", "H 0.973 1.620 -1.661", "H 1.632 -0.848 -2.396", "H 2.567 -0.793 -0.686", "H 1.182 -0.812 0.430", "H 2.563 0.168 0.594", "H -1.799 0.455 -3.405", "H 2.971 -0.113 -2.713", "H -2.273 -2.012 -1.778", "H -2.760 1.276 -2.500", "H 2.286 2.569 1.595", "H 1.413 1.338 2.036"], "intermediate 2": ["O 0.027 -2.150 1.129", "Si 1.413 -1.343 0.854", "O 2.568 -2.311 0.240", "O 2.107 -0.682 2.164", "O 0.968 -0.145 -0.220", "Ga -0.887 0.697 -0.623", "O -1.726 -0.326 0.718", "O -1.256 -0.666 -2.082", "O -2.676 1.636 -1.113", "F -0.094 1.780 -1.935", "O -0.474 2.179 0.722", "O -0.838 -3.160 -1.352", "O 2.515 1.570 -1.376", "O 0.464 1.304 3.081", "H -0.781 -1.527 1.065", "H 2.356 -2.884 -0.512", "H 0.879 2.006 3.610", "H -2.581 -0.668 0.419", "H -1.119 -1.633 -1.830", "H -0.578 -3.041 -0.413", "H -3.198 1.935 -0.349", "H 1.697 1.873 -1.829", "H -0.131 1.874 1.609", "H 1.689 0.448 -0.622", "H 0.164 2.829 0.387", "H -0.743 -0.509 -2.891", "H -1.632 -3.717 -1.334", "H -2.566 2.416 -1.685", "H 3.089 1.223 -2.076", "H -0.249 0.952 3.641", "H 1.593 0.040 2.601"], "saddle 3": ["O 1.430 -3.079 1.601", "Si 0.515 -1.724 1.568", "O 1.025 -0.661 2.726", "O -1.009 -2.243 1.749", "O 0.576 -0.876 0.174", "Ga -1.653 0.575 -0.671", "O -2.407 -0.254 0.815", "O -1.885 -1.170 -1.694", "O -0.163 1.061 -1.887", "F -2.970 1.470 -1.577", "O 0.058 -1.064 -3.536", "O 0.972 1.973 2.018", "O -1.109 2.198 0.426", "O 2.034 1.337 -0.412", "H 2.392 -2.996 1.685", "H 1.140 -0.958 3.642", "H -1.665 -1.544 1.432", "H -2.549 0.383 1.531", "H -1.221 -1.330 -2.415", "H 0.051 0.373 -2.569", "H 0.691 1.277 -1.417", "H 1.084 2.619 2.732", "H 0.832 -1.648 -3.476", "H 1.296 -0.227 0.001", "H -0.155 -1.003 -4.482", "H -1.888 -1.960 -1.128", "H 1.009 1.076 2.431", "H -0.919 2.986 -0.111", "H -0.340 2.107 1.070", "H 2.946 1.524 -0.682", "H 1.883 1.775 0.455"], "the products' complex": ["O 0.270 -2.116 0.680", "Si 1.724 -1.758 1.317", "O 2.680 -3.078 1.373", "O 1.681 -1.222 2.853", "O 2.326 -0.582 0.314", "Ga -1.202 1.190 -0.632", "O -1.309 -0.095 0.776", "O -1.991 -0.115 -1.983", "O -1.033 2.562 -2.195", "F -2.836 2.017 -0.322", "O -0.188 2.526 0.564", "O 0.046 0.983 2.779", "O 0.651 0.658 -1.303", "O -0.502 -2.289 -1.998", "H -0.412 -1.355 0.710", "H 2.854 -3.571 0.557", "H -0.959 -3.127 -2.166", "H -2.230 -0.357 0.922", "H -1.472 -0.979 -2.032", "H -0.625 0.518 2.204", "H -1.602 3.341 -2.078", "H 0.641 0.088 -2.090", "H 0.037 2.133 1.449", "H 3.137 -0.108 0.556", "H 0.640 2.872 0.192", "H -2.053 0.229 -2.889", "H -0.424 1.266 3.578", "H -0.141 2.897 -2.388", "H 1.289 0.231 -0.662", "H -0.152 -2.359 -1.081", "H 1.153 -0.398 2.995"]}, "run_times": ["search by a learned potential (OrbMol-v2) plus a model of solvation (31 atoms): 602 s on 32 vCPUs (AMD EPYC).", "convergence of saddles, with the descents to their ends, by B3LYP-D4 in C-PCM water, in PySCF, 9 runs (31 atoms): 443 to 1,347 s each on 16 vCPUs (AMD EPYC, Intel Xeon).", "relaxation of the lowest candidates by B3LYP-D4 in C-PCM water, in PySCF, 9 runs (31 atoms): 61 to 919 s each on 16 vCPUs (AMD EPYC, Intel Xeon).", "search by a learned potential (OrbMol-v2) plus a model of solvation, 5 runs (15 to 31 atoms): 188 to 2,141 s each on 16 vCPUs (AMD EPYC, Intel Xeon).", "vibrations by B3LYP-D4 in C-PCM water, in PySCF, 11 runs (31 atoms): 748 to 1,444 s each on 32 vCPUs (AMD EPYC, Intel Xeon).", "def2-TZVPD single points in PySCF, in four functionals in SMD water, and in ωB97M-V also in C-PCM and a vacuum, 15 runs (31 atoms): 901 to 1,189 s each on 8 vCPUs (AMD EPYC, Intel Xeon).", "relaxation of the lowest candidates by B3LYP-D4 in C-PCM water, in PySCF (16 atoms): 218 s on 8 vCPUs (AMD EPYC).", "vibrations by B3LYP-D4 in C-PCM water, in PySCF (16 atoms): 233 s on 16 vCPUs (AMD EPYC).", "relaxation of the lowest candidates by B3LYP-D4 in C-PCM water, in PySCF, 8 runs (2 to 15 atoms): 12 to 165 s each on 4 vCPUs (AMD EPYC, Intel Xeon).", "vibrations by B3LYP-D4 in C-PCM water, in PySCF, 4 runs (2 to 15 atoms): 7 to 311 s each on 4 vCPUs (AMD EPYC).", "search by a learned potential (OrbMol-v2) plus a model of solvation, 3 runs (2 to 9 atoms): 11 to 208 s each on 4 vCPUs (AMD EPYC).", "def2-TZVPD single points in PySCF, in four functionals in SMD water, and in ωB97M-V also in C-PCM and a vacuum, 5 runs (2 to 16 atoms): 11 to 348 s each on 4 vCPUs (AMD EPYC, Intel Xeon)."]}